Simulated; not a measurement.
{"material": "amorphous Al₇₉La₁₄B₇ oxynitride with 10% N", "nominal_atomic_percent": {"Al": 32.53, "B": 2.88, "La": 5.76, "N": 5.88, "O": 52.94}, "how_its_cells_were_made": "The learned potential PET-MAD-S 1.6 cooled 6 melts of about 102 atoms (starting temperature 3200 to 3700 K) at 89 to 100 K/ps, with its pressure corrected to DFT's, to 45% of their starting temperature, and then to 300 K in a few ps. VASP, in r²SCAN+rVV10 without spin, then relaxed each glass's atoms and volume at 0 K. Springs kept the hot anions from pairing. So fast a quench leaves more disorder than a real glass has, and the composition may really crystallise or unmix.", "cell": "Number 6 of 6. One cell's values scatter about the glass's.", "atoms_in_the_cell": {"Al": 33, "B": 3, "La": 6, "N": 6, "O": 54}, "structure": {"method": "A learned potential's quench, last relaxed in r²SCAN+rVV10 by our DFT code.", "cubic_cell_side_angstrom": 10.75, "positions_angstrom": {"Al": [[1.91, 2.4, 0.17], [6.1, 7.7, 10.22], [9.26, 2.0, 4.43], [4.6, 6.51, 5.95], [9.35, 7.05, 6.61], [5.49, 3.76, 7.16], [9.65, 3.43, 9.98], [2.36, 6.14, 4.07], [9.77, 9.78, 4.3], [3.86, 10.58, 2.99], [6.56, 8.07, 7.51], [7.29, 8.12, 4.94], [6.97, 9.65, 2.19], [10.45, 6.14, 0.16], [8.21, 10.54, 6.7], [3.63, 2.34, 4.41], [7.49, 5.03, 5.17], [0.93, 4.89, 9.03], [2.61, 4.12, 2.14], [2.15, 10.55, 10.39], [10.09, 3.51, 2.17], [7.97, 5.66, 8.84], [0.98, 1.06, 2.65], [2.82, 10.67, 5.99], [10.57, 4.29, 5.4], [1.39, 7.81, 6.11], [2.95, 1.69, 7.82], [5.6, 4.15, 2.65], [7.41, 2.21, 0.76], [1.89, 9.16, 3.66], [0.51, 10.28, 7.86], [2.45, 4.95, 6.78], [10.61, 2.46, 7.52]], "B": [[6.51, 2.44, 4.93], [8.9, 0.52, 2.26], [7.9, 1.73, 8.69]], "La": [[8.85, 9.1, 9.92], [4.94, 4.6, 10.19], [2.8, 7.66, 8.97], [5.18, 0.29, 9.26], [4.47, 7.59, 2.06], [7.89, 6.43, 1.8]], "N": [[9.83, 1.52, 2.67], [9.68, 5.17, 9.44], [8.14, 7.26, 7.93], [0.64, 10.36, 3.8], [6.92, 8.51, 0.8], [9.21, 2.25, 8.67]], "O": [[9.55, 9.99, 7.71], [6.73, 3.52, 5.87], [9.04, 0.3, 5.27], [1.55, 9.5, 6.6], [1.15, 3.04, 2.12], [0.73, 4.11, 7.32], [5.43, 10.42, 2.41], [3.6, 9.6, 10.26], [4.95, 7.45, 7.4], [9.64, 7.63, 0.53], [2.84, 9.3, 2.21], [6.59, 6.57, 5.57], [6.37, 8.99, 9.0], [2.38, 5.81, 2.37], [10.1, 5.23, 1.61], [9.11, 8.2, 5.08], [3.18, 3.55, 0.6], [10.13, 2.6, 5.87], [1.4, 0.79, 0.9], [2.89, 1.29, 3.16], [4.03, 6.72, 4.29], [6.97, 9.29, 6.24], [7.52, 2.06, 4.18], [5.26, 1.95, 4.88], [0.96, 9.66, 9.43], [9.76, 3.8, 3.87], [2.7, 5.01, 8.54], [2.77, 1.77, 5.87], [1.24, 6.3, 10.14], [4.5, 6.99, 10.34], [6.99, 4.8, 3.52], [4.49, 2.63, 8.08], [3.4, 9.82, 4.59], [1.39, 7.62, 4.36], [3.69, 0.05, 7.5], [2.79, 1.38, 9.66], [7.03, 6.15, 10.27], [9.14, 5.43, 5.8], [4.26, 4.74, 6.31], [1.56, 4.87, 5.09], [0.22, 7.17, 7.15], [0.71, 3.31, 9.99], [1.09, 1.21, 7.72], [7.03, 1.91, 9.8], [7.31, 0.9, 7.73], [5.38, 5.54, 1.62], [6.03, 3.01, 1.38], [3.93, 3.75, 3.35], [8.7, 10.0, 2.85], [7.91, 0.59, 1.28], [6.75, 8.22, 3.34], [2.72, 6.76, 6.52], [6.57, 4.6, 8.27], [8.89, 3.15, 0.78]]}}, "density": {"method": "The volume that VASP's r²SCAN+rVV10 gave after the learned potential's quench.", "known_error": "It was 4% from the measured density (root mean square) in 45 oxide glasses and dense films.", "g_per_cm3": 3.61}, "thermal_conductivity": {"method": "Calculated by the harmonic theory of Allen and Feldman, in r²SCAN+rVV10 without spin, by our plane-wave PAW DFT code. That relaxed the cell's atoms again at its volume, to 0.003 eV/Å, and found its force constants by perturbation theory, at 500 eV and Γ. They were interpolated to 4×4×4 wavevectors, with the long-ranged forces of the Born charges. A mode's diffusivity sums its couplings to the others by the heat flux, and we gave that sum's delta function a Gaussian's standard deviation of 1.4 meV, which is four spacings of the lower half of the modes. The modes have Bose–Einstein statistics, and the structure is frozen at every temperature. Anharmonicity, the long free paths of sound waves, any electrons' heat and a film's interfaces are left out.", "known_error": "It usually reads low, and it failed its check on films. For about 55 bulk oxide glasses at room temperature, it gave a median 0.8 of the measured value, and 0.65 to 1.1 for eight in ten. About a quarter of those were measured as diffusivities, which we multiplied by our own heat capacities. For 19 oxide and nitride films the median was 0.8 too, but that range was 0.5 to 1.6, and it predicted the changes between one laboratory's films no better than assuming none. In–Zn and In–Ga–Zn oxides read 0.45 to 0.75, and no oxide of Hf or Zr could be checked. Other temperatures are nearly unchecked, and the cold values can be much lower still, as Si₃N₄'s was at 100 K.", "at_300_k_w_per_m_k": 1.02, "along_x_y_and_z_at_300_k_w_per_m_k": [1.01, 0.948, 1.1], "by_temperature_w_per_m_k": {"100 K": 0.42, "150 K": 0.642, "200 K": 0.809, "250 K": 0.931, "300 K": 1.02, "400 K": 1.13, "500 K": 1.2, "600 K": 1.24}}, "dielectric_response": {"method": "Perturbation theory in r²SCAN+rVV10 by our DFT code, on a shifted 2×2×2 mesh, with the ions' part from the harmonic modes at Γ. One soft mode can dominate that part in a cell.", "known_error": "These weren't themselves checked against measurements. In 356 oxide cells both constants were a median 2% above those of a method in VASP, whose static constant erred by about 25% against measured oxides. That one was 1.6 to 1.8 times too high for five of nine films with much La or Zr, and only 0.4 to 0.6 of the four highest measured constants, those of Nb₂O₅, SrTa₂O₆, LaLuO₃ and a bismuth borate.", "electronic_dielectric_constant": 3.12, "static_dielectric_constant": 10.8, "mean_born_charges_e": {"Al": 2.69, "B": 2.06, "La": 3.85, "N": -2.2, "O": -1.94}}, "run_times": ["r²SCAN+rVV10 relaxation, perturbation theory with a field and Allen–Feldman sums in our DFT code (102 atoms): 374 s on 16 vCPUs (AMD EPYC)."]}